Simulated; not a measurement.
{"film": "amorphous In₂O₃", "guest": "Bi", "charge": "+3", "method": "Plane-wave PAW DFT in our DFT code, at Γ, in fixed periodic cells with one added atom of the guest. Many starts were proposed by a learned potential, and r²SCAN found every structure here, with a cutoff of 330 eV, coarse grids and a held total spin. Energies are single points at those structures, with a free spin and the program's search for lower electronic states, in r²SCAN, r²SCAN+rVV10 and PBEsol at 570 eV, and in HSE06 and DD-PBE0 at 510 eV. (The cutoffs are smooth, and the program's warnings quote their upper ends, 10% higher.) Another method may prefer another site, spin or path than r²SCAN's. DD-PBE0 is PBE0 with 1/ε∞ of exact exchange, here 0.23. A full shell with a wide gap was tested for a magnetic state only in r²SCAN. There is no spin–orbit coupling, and no thermal or zero-point term. A cell's highest filled and lowest empty Kohn–Sham levels are given where they lie at the guest, shifted for its images, which can put them outside the gap.", "cells": "The film is modelled by 6 periodic cells, with no surface, which were chosen from 8 for a low energy and a wide gap. First the learned potential PET-MAD-S 1.6 quenched them from the melt at a median rate of about 60 K/ps, with springs to keep hot anions from pairing. r²SCAN, in an earlier build of our DFT code, then aged each by keeping whichever of over 100 local disturbances lowered it, and r²SCAN+rVV10 relaxed it to zero stress. This record uses 1 of them. Cell 2 is left out, as its film partly crystallised during the searches.", "check_against_measurements": "This film and charge haven't been checked. In the method's main check, which it missed, singly charged ions' barriers in SiO₂ and As₂Se₃ were about a quarter too low. Six looser comparisons were from 56% too low to 31% too high, and four disputed or doubtful measurements were missed by factors of 2 to 9.", "known_errors": "Cells' barriers scatter by a median 21% of their mean. A missed chain leaves a barrier too high, and a missed site too low. Searched twice as hard from another seed, 11 barriers under 2.8 eV moved by a mean of 7% (37% at worst). Higher ones are usually too high: 11 moved by a mean of 12% (39% at worst), mostly downwards. The RPA, at r²SCAN's structures, differed from 113 full shells' barriers by a mean of 4%, and VASP's r²SCAN from 14 barriers by 1%. In cells four times as large, 9 barriers at charge +1 moved by a mean of 1.4%, and 3 other saddles weren't found again. Real films have rarer and deeper traps, and other defects, than a few small cells do.", "film_alone": {"atoms_in_a_cell": {"In": 42, "O": 63}, "density_g_per_cm3": 7.14, "r²SCAN_permittivity_at_Γ_as_a_median_of_three_cells": {"static": 15.25, "optical": 4.4}, "gap_at_Γ_eV": {"r²SCAN": 1.19, "r²SCAN+rVV10": 1.15, "PBEsol": 0.63, "HSE06": 2.13, "DD-PBE0": 2.67}}, "definitions": "A cell's barrier is the highest top on the lowest chain of hops found that takes the guest from its lowest site to a site at least 10 Å away, and counts from the lowest site. The search, in r²SCAN, pulled the guest from the low sites in many directions, ran elastic bands between some of them, converged the saddles that mattered, and relaxed to both sides of each. The other methods were run only at the first site and r²SCAN's one or two highest tops, so they can miss their own highest. It's that atom's own barrier, with no field and no other defect. The charge is the whole cell's, and the barrier has no correction for its images. The film's strain energy is that of its atoms as they stand, with the guest taken away, over the untouched film. Its lasting change compares the last site with the first, each emptied and relaxed. Two of the film's atoms count as bonded up to 0.33 Å over their covalent radii's sum, unless both are Si, Ge, B or P and they share two or more N, O or C neighbours. A bond is listed as broken or made only if their distance also changes by over 0.5 Å, and a metal's contacts with metals, Si or Ge aren't listed.", "this_charge's_mean_energy_over_the_stablest_at_mid-gap_eV": {"r²SCAN": 0.0, "HSE06": 0.0}, "mean_barrier_eV": {"r²SCAN": 2.97, "r²SCAN+rVV10": 2.91, "PBEsol": 2.62, "HSE06": 3.36, "DD-PBE0": 3.3}, "methods_spread_percent_of_r²SCAN's": 25, "rates": {"about": "log₁₀ of the rate a second of such a move, from each method's mean barrier, with an assumed prefactor of 10¹³ a second, no field, and the film and the charge unchanged. An error of 0.2 eV is 1.5 powers of ten at 400 °C.", "100 °C": {"r²SCAN": -27.1, "r²SCAN+rVV10": -26.3, "PBEsol": -22.4, "HSE06": -32.4, "DD-PBE0": -31.6, "r²SCAN's_slowest_and_fastest_cells": [-27.1, -27.1]}, "400 °C": {"r²SCAN": -9.2, "r²SCAN+rVV10": -8.8, "PBEsol": -6.6, "HSE06": -12.2, "DD-PBE0": -11.7, "r²SCAN's_slowest_and_fastest_cells": [-9.2, -9.2]}}, "by_cell": {"cell 1": {"search": "10 paths that a learned potential proposed, 376 pulls and 32 bands met 150 sites and 43 converged saddles, in 15,944 force calls, of which the last 4,667 gained little or nothing. It had gone on from a lower site that was found after it first ended.", "barrier_eV": {"r²SCAN": 2.97, "r²SCAN+rVV10": 2.91, "PBEsol": 2.62, "HSE06": 3.36, "DD-PBE0": 3.3}, "r²SCAN": {"lowest_site": {"film's_bonds_changed": {"broken": {"In–O": 16}, "made": {"In–O": 14}}, "neighbours_Å": "O 2.25, O 2.30, O 2.32, O 2.34, O 2.46, O 2.55, O 2.57", "guest's_Bader_charge_e": 2.04, "cell's_moment_μB": 0, "highest_filled_level": {"over_the_film's_valence_edge_eV": -0.63, "share_on_the_guest": 0.11}, "film's_strain_energy_eV": 6.39, "atoms_within_3.6_Å_of_the_guest_xyz": "O -0.59 -1.05 1.90; O 1.91 -0.10 1.27; O 1.69 -0.81 -1.36; O -1.03 -1.57 -1.39; O -1.41 1.22 -1.60; O -1.43 1.68 1.28; O 1.35 2.14 -0.48; In -0.67 3.07 -0.10; In 1.30 -1.21 2.95; In 0.76 -2.25 -2.60; In 2.70 1.02 -2.04; In 3.24 -1.45 0.02; In -2.50 -0.25 2.53; In 2.80 1.76 1.34"}, "highest_top": {"distance_from_the_lowest_site_Å": 4.5, "film's_bonds_changed_since_then": {"broken": {"In–O": 21}, "made": {"In–O": 20}}, "neighbours_Å": "O 2.15, O 2.15, O 2.19, O 2.24", "guest's_Bader_charge_e": 1.94, "cell's_moment_μB": 0, "highest_filled_level": {"over_the_film's_valence_edge_eV": -0.41, "share_on_the_guest": 0.11}, "film's_strain_energy_eV": 7.87, "atoms_within_3.6_Å_of_the_guest_xyz": "O 1.27 0.36 -1.69; O -1.59 0.36 -1.41; O -0.74 1.57 1.34; O 0.34 -1.74 1.36; O 2.65 -0.92 0.65; O -2.34 -1.83 0.16; In -2.18 2.05 -0.24; In 0.62 -1.49 -2.74; In 1.81 -0.43 2.59; O 2.20 1.56 1.81; In -1.62 -1.94 2.05; In 1.64 -3.02 0.24; O -0.51 -2.94 -1.78"}, "hops": [{"top_eV": 2.0, "top_is": "the highest point of a pull or a band, as no saddle converged", "neighbours_at_the_top_Å": "O 2.17, O 2.20, O 2.25, O 2.29", "next_site_eV": 0.7, "neighbours_there_Å": "O 2.17, O 2.22, O 2.29, O 2.29, O 2.31, O 2.51", "guest_moves_Å": 0.6, "film's_largest_move_Å": 1.5, "lesser_sites_passed": 1}, {"top_eV": 2.36, "neighbours_at_the_top_Å": "O 2.16, O 2.24, O 2.26, O 2.48, O 2.48, O 2.52, O 2.70", "next_site_eV": 1.65, "neighbours_there_Å": "O 2.11, O 2.20, O 2.21, O 2.35, O 2.73, In 3.07", "guest_moves_Å": 2.4, "film's_largest_move_Å": 2.0, "lesser_sites_passed": 2}, {"top_eV": 2.55, "neighbours_at_the_top_Å": "O 2.08, O 2.12, O 2.18, O 2.60, In 3.11", "next_site_eV": 1.05, "neighbours_there_Å": "O 2.13, O 2.15, O 2.19, O 2.21, O 2.25, O 2.26", "guest_moves_Å": 1.4, "film's_largest_move_Å": 1.7, "lesser_sites_passed": 1}, {"top_eV": 2.97, "neighbours_at_the_top_Å": "O 2.15, O 2.15, O 2.19, O 2.24", "next_site_eV": 1.69, "neighbours_there_Å": "O 2.12, O 2.17, O 2.18, O 2.28, O 2.54, In 3.17", "guest_moves_Å": 3.7, "film's_largest_move_Å": 2.7, "lesser_sites_passed": 2}, {"top_eV": 2.4, "neighbours_at_the_top_Å": "O 2.12, O 2.13, O 2.17, O 2.62, In 2.95", "next_site_eV": 1.05, "neighbours_there_Å": "O 2.09, O 2.17, O 2.18, O 2.34, O 2.39", "guest_moves_Å": 3.4, "film's_largest_move_Å": 1.8, "lesser_sites_passed": 5}, {"top_eV": 2.32, "neighbours_at_the_top_Å": "O 2.10, O 2.11, O 2.17, O 2.69, In 2.99", "next_site_eV": 1.66, "neighbours_there_Å": "O 2.19, O 2.20, O 2.22, O 2.26, O 2.43", "guest_moves_Å": 2.5, "film's_largest_move_Å": 0.9}], "film's_bonds_changed_at_the_end": {"broken": {"In–O": 18}, "made": {"In–O": 18}}, "lasting_change_in_the_film_eV": -0.71}}}, "run_times": ["further relaxations at one charge, in r²SCAN at the searches' cutoff, in our DFT code (106 atoms): 79 s on one H100.", "a stretch of the search for hops, in r²SCAN at the searches' cutoff, in our DFT code, 3 runs (106 atoms): 367 to 674 s each on one H100.", "relaxations of the film with the guest taken out, in r²SCAN at the searches' cutoff, in our DFT code, 2 runs (105 atoms): 789 to 1,090 s each on 4 vCPUs (AMD EPYC 9755).", "single points in r²SCAN, with the search for lower states, in our DFT code, 5 runs (105 to 106 atoms): 74 to 786 s each on 8 vCPUs (AMD EPYC 9755).", "searches for saddles and their ends with a learned potential, and not DFT, 2 runs (106 atoms): 460 to 526 s each on one shared H100.", "saddles from proposed paths, in r²SCAN at the searches' cutoff, in our DFT code (106 atoms): 203 s on one H100.", "single points in r²SCAN, then r²SCAN+rVV10, then PBEsol, with the search for lower states, in our DFT code, 2 runs (106 atoms): 130 to 144 s each on 8 vCPUs (AMD EPYC 9755).", "single points in HSE06, then DD-PBE0, with the search for lower states, in our DFT code, 2 runs (106 atoms): 15 to 28 s each on one H100."]}